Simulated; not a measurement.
{"formula": "SrAgScTe2Se", "space_group": "Cmcm", "property": "band gap", "method": {"name": "HSE06, without phonons or spin–orbit coupling, but for the values that name the coupling", "program": "dft", "known_error": "In our tests on 80 compounds of Cu or Ag, HSE06 missed the measured gap by 0.35 eV on average, and was usually too narrow."}, "notes": ["The change that spin–orbit coupling makes to the gap is from HSE06 made self-consistent with it.", "Coordinates of k are in the reciprocal axes of the conventional cell."], "values": {"band_gap_eV": 1.25, "gap_type": "indirect", "valence_top_at": "Γ", "conduction_bottom_at": "zone-boundary point k = (0, 1, 0)", "least_direct_gap_eV": 1.55, "least_direct_gap_at": "Γ", "band_gap_with_spin_orbit_eV": 1.07, "least_direct_gap_with_spin_orbit_eV": 1.36}, "structure": {"cell": {"a": 4.272, "b": 14.241, "c": 10.626}, "sites": [["Ag", "4c", 0, 0.4746, 0.25], ["Sr", "4c", 0, 0.7423, 0.25], ["Sc", "4a", 0, 0, 0], ["Te", "8f", 0, 0.3587, 0.046], ["Se", "4c", 0, 0.08, 0.25]], "relaxed_in": "r²SCAN+rVV10", "starting_structure": "a calculated one from the Open Quantum Materials Database"}, "ground_state": {"method": "r²SCAN+rVV10", "program": "dft", "energy_above_hull_meV_per_atom": 67, "band_gap_eV": 0.79, "band_gap_with_spin_orbit_eV": 0.64, "magnetic_order": "none"}, "run_times": {"this_property": ["HSE06 single point with band energies (12 atoms, 81 k-points, bands at 5 k-points): 39 s on 16 vCPUs (AMD EPYC).", "HSE06 single point, 2 runs (12 atoms): 11 s (12 k-points) and 29 s (81 k-points) on 16 vCPUs (AMD EPYC).", "HSE06+SOC single point (12 atoms, 12 k-points): 64 s on 16 vCPUs (AMD EPYC).", "Together these used 38 vCPU-minutes."]}}